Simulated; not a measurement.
{"film": "amorphous In–Ga–Zn oxide (In:Ga:Zn = 3:2:1)", "defect": "an oxygen vacancy", "method": "Plane-wave PAW DFT in VASP 6.6.1, with the potentials In_d, Ga_d_GW, Zn, O and H, at 450 eV, in a periodic amorphous cell of about 72 metal atoms, made self-consistent at the one k-point (¼, ¼, ¼). Each run begins with a rough one in PBEsol, which in a charged cell gives a BRMIX warning, as it starts from neutral atoms. Every run is a single point at a structure that r²SCAN relaxed in our DFT code, in a cell that a learned potential had quenched. A defect's structure is a minimum from a search about one site. It needn't be the lowest there, nor its charge the stable one. The cell has one defect for about 100 O, and a uniform background cancels any charge. Its O are matched to the perfect film's by the least movement, which also names any vacant site, and a distance from the defect is from the nearest of that site and its H. r²SCAN and LAK are meta-GGAs, and HSE06 is a screened hybrid. A shift is a core electron's binding energy, as XPS sees it, less its element's mean in the perfect cell. An initial-state shift has no hole, and is that of the depth of r²SCAN's 1s level, for the metals too. A shift with the hole comes from the cost in total energy of taking an electron from one atom's O 1s, In 3d, Ga 2p or Zn 2p shell and out of the cell, while the valence electrons relax, without spin, and the atoms and the other core electrons are held. That cost less the 1s level's depth is set against its mean over eight O, or two atoms of that metal, drawn at random from the perfect cell, and the difference is added to the initial-state shift. A defect's cell is aligned with the perfect one on the levels of the half of the atoms that lie furthest from the defect. The atoms described are any hydroxyl's O, the nearest metal to any H on metal and, where electrons are trapped, the nearby metal or pair of metals whose spheres gain most s electrons in r²SCAN. Beside an H, those must also match the metals that hold the electrons in our DFT code. If that leaves no O or no metal, the most changed one is added, which is that within 4 Å whose 1s level the defect moves most, up or down. In, Ga and Zn count as bonded to O within 2.65, 2.35 and 2.5 Å, and to H within 2.45, 2.2 and 2.25, and H to O within 1.3.", "film's_making": "The film is modelled by 8 cubic, periodic and stoichiometric cells of 174 atoms, with no surface and no hydrogen of their own. A learned potential cooled each from a melt, at 10 K/ps from 1,900 to 700 K, at no pressure. r²SCAN relaxed the cells to zero pressure, though a cube keeps a shear stress of about 1 GPa, and aged them: it put a vacancy (neutral, and +2) or a proton at each O, or a hydride beside each metal atom, relaxed, undid that and relaxed again, and kept any form that was over 0.04 eV lower with no O–O or metal–metal bond. A wider search can still find lower ones. A sputtered or ALD film isn't made so, and its structure may differ.", "known_errors": "An initial-state shift can have the wrong sign beside a defect: in our first 450 or so defects, r²SCAN's hole added 0.4 to 1.0 eV at a hydroxyl, and took 0.3 to 1.0 eV from a metal with trapped electrons, 0.2 ± 0.1 from a hydride's metal and 0.1 ± 0.2 from an O beside a vacancy. Beside a charged defect that was alone, with no free carriers, the shifts would be roughly 0.2 eV higher for each positive charge and lower for each negative one, which can be 100% of them, and that isn't added. The few drawn atoms leave the zero of the shifts with a hole unsure by about 0.04 eV, or 8% of a shift of 0.5 eV. In five defects' cells, a cutoff of 600 eV or four k-points moved r²SCAN's shifts by at most 0.01 eV, or 2% of their mean size. Between gases, such shifts were within about 5% of those of PySCF with all electrons, though each metal had only two or three gases. No larger cell was tried, and no second code has repeated a film.", "lab_check": "Against hydroxyls' measured O 1s shifts in eight crystalline hydroxides and oxyhydroxides, r²SCAN's were 14% (0.16 eV) off on average, mostly too small, which passes our bar of 25%. LAK's and HSE06's were 12% off. In amorphous InGaZnO₄, ZnGa₂O₄ and ZnAl₂O₄, seven separations of O 1s from a metal's line, less the same in that metal's own oxide, were 92% (0.23 eV) off in r²SCAN, which misses that bar, though the sources themselves scatter by 0.1 to 0.3 eV. The shifts of metal–metal bonds in GaSe and InSe had the right sign and were 33% too small, but are too few for a test. No shift at a vacancy or a hydride was checked.", "series": "XPS shifts: oxygen vacancies in amorphous In–Ga–Zn oxide (In:Ga:Zn = 3:2:1)", "cell": {"name": "cell 1, site 154, from a later search", "atoms_with_no_defect": "In36 Ga24 Zn12 O102", "side_Å": 13.07, "film's_density_g/cm³": 6.15}, "charge": "+2", "metals_about_the_vacant_site_in_the_perfect_film": "InGa2Zn", "atoms_within_4_Å_of_the_defect_or_described_below,_by_their_numbers_in_this_cell,_xyz_in_Å": "the vacant site: 0.00 0.00 0.00; In 34: -0.16 1.69 -1.50; O 101: -0.87 -1.57 -1.48; O 169: 1.48 0.71 1.80; Zn 61: -2.13 -1.19 -0.16; O 80: -0.64 2.34 0.64; O 158: -2.42 0.38 0.92; O 105: 0.94 -2.31 0.89; Ga 46: 0.68 -2.40 -0.89; Ga 43: -0.39 1.25 2.33; O 160: 1.88 1.74 -1.03; Ga 38: 2.61 1.62 0.64; Ga 40: -2.49 2.08 0.24; In 21: 2.38 -1.23 1.88; O 106: 1.76 -1.74 -2.22; O 124: 3.29 -0.60 0.01; O 144: -1.85 -2.40 1.45; O 108: 0.01 0.91 -3.31; O 135: -2.34 1.99 -1.60; O 95: -0.34 -0.20 3.49", "atoms": [{"line": "O 1s of atom 101", "is": "the most changed O within 4 Å", "neighbours_(and_how_many_O_each_metal_has)": "Ga at 1.85 Å (4 O), Zn at 1.86 Å (4 O), In at 2.06 Å (5 O)", "from_the_defect_Å": 2.32, "in_the_perfect_film": "Ga at 1.84 Å (4 O), Zn at 1.89 Å (5 O), In at 2.00 Å (5 O)", "moved_from_there_Å": 0.41, "initial-state_shift_in_r²SCAN_eV": 0.59, "of_which_the_change_from_the_perfect_film_eV": 0.54, "shift_with_the_hole_eV": {"r²SCAN": 0.74, "LAK": 0.76, "HSE06": 0.75}}, {"line": "In 3d of atom 34", "is": "the most changed metal within 4 Å", "neighbours": "O at 1.98, 2.09, 2.12, 2.20 and 2.29 Å; nearest metal Ga at 2.93 Å", "from_the_defect_Å": 2.26, "in_the_perfect_film": "O at 2.00, 2.12, 2.13, 2.14, 2.37 and 2.41 Å; nearest metal Ga at 2.97 Å", "moved_from_there_Å": 0.2, "initial-state_shift_in_r²SCAN_eV": 0.24, "of_which_the_change_from_the_perfect_film_eV": 0.32, "shift_with_the_hole_eV": {"r²SCAN": 0.24, "LAK": 0.24, "HSE06": 0.26}}], "other_atoms_within_4_Å": {"columns": "the atom (and its neighbours), its distance from the defect in Å, its initial-state shift in r²SCAN, and the change in that from the perfect film, in eV", "rows": ["O 169 (InGa2) 2.44 -0.03 -0.28", "Zn 61 (4 O, was 5 O) 2.44 0.24 0.32", "O 80 (In2Ga2) 2.51 0.95 0.17", "O 158 (InGaZn) 2.61 0.26 0.24", "O 105 (In2Ga) 2.65 0.15 -0.04", "Ga 46 (4 O) 2.65 0.32 0.27", "Ga 43 (5 O, was 4 O) 2.67 0.41 -0.10", "O 160 (In2Ga) 2.76 -0.04 0.17", "Ga 38 (4 O) 3.14 -0.10 -0.12", "Ga 40 (4 O) 3.25 0.01 -0.03", "In 21 (5 O) 3.27 0.25 -0.20", "O 106 (In2Ga2) 3.33 0.38 -0.08", "O 124 (In2Ga) 3.35 -0.18 -0.14", "O 144 (InGaZn2) 3.36 0.01 0.09", "O 108 (In3) 3.43 -0.50 0.14", "O 135 (In2Ga, was In2Ga2) 3.47 0.10 -0.28", "O 95 (InGaZn) 3.52 -0.30 -0.13"]}, "initial-state_shifts_in_r²SCAN_of_the_cell's_101_O": {"mean_change_from_the_perfect_film_of_the_12_within_4_Å_eV": 0.03, "greatest_eV": {"here": 1.11, "at_the_same_sites_in_the_perfect_film": 1.12}, "number_over_+0.8_eV": {"here": 4, "at_the_same_sites_in_the_perfect_film": 1}}, "rough_addition_to_the_shifts_beside_the_defect_if_it_were_alone,_with_no_background_or_free_carriers,_as_a_point_charge_in_the_film's_calculated_static_permittivity_eV": 0.37, "mean_seconds_for_one_hole_on_16_vCPUs,_with_the_last_two_starting_from_r²SCAN's_orbitals": {"the start in PBEsol": 155, "r²SCAN": 264, "LAK": 287, "HSE06": 1974}, "run_times": ["r²SCAN ground state, with core levels and field gradients, in VASP, 2 runs (173 to 174 atoms): 734 to 779 s each on 16 vCPUs (AMD EPYC, Intel Xeon).", "single points with a core hole in r²SCAN, then LAK, then HSE06, in VASP, 2 runs (173 atoms): 2,679 to 2,684 s each on 16 vCPUs (AMD EPYC, Intel Xeon).", "LAK ground state, with core levels and field gradients, in VASP (173 atoms): 902 s on 16 vCPUs (Intel Xeon).", "HSE06 ground state, with core levels and field gradients, in VASP (173 atoms): 3,023 s on 16 vCPUs (AMD EPYC)."]}